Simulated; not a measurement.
{"formula": "Sc6CoGa5", "space_group": "Cmmm", "property": "magnetic ground state among collinear orders", "method": {"name": "r²SCAN", "program": "dft", "known_error": "On metals of V to Ni other than oxides and halides in our tests, it told rightly whether a magnet has a net moment or is an antiferromagnet in 82 of 96, made strong magnets' net moments 14% too large on average, and gave moments to 13 of 22 that have no magnetic order. Its competing phases and elements may have used any of our builds. Put on one zero, their energies agreed within 0.13 meV per atom in nine of ten, but about one magnetic run in fifty ended in another state."}, "notes": ["The moments are spins alone, and a site's is that within a sphere whose radius is about 0.4 of its atom's shortest bond.", "A label such as Sc1 counts that element's sites, in the structure's order.", "The polarisation is averaged over about 0.1 eV.", "Moments that are too large can reverse the polarisation's sign, as they do in iron.", "r²SCAN puts the magnetic metals Cr, Fe and Co too low in energy beside many of their compounds, so one that has been made can seem unstable, most of all where that element is among its competing phases.", "In our tests r²SCAN made most magnetic metals' net moments too large, a few by over half. A weak moment can be several times too large, and even a large one may not be real."], "caution": "Some of these results are doubtful; see the notes after them.", "values": {"magnetic_order": "ferromagnetic", "kind_of_order_is_decided_in_this_method": false, "net_moment_μB_per_formula_unit": 1.21, "magnetisation_T": 0.065, "site_moments_μB": {"Sc1": -0.08, "Sc2": -0.05, "Co": 1.78, "Ga1": 0.03}, "spin_polarisation_at_fermi_level_percent": 21, "list_of_orders": [{"order": "spins opposed in all of the Co–Co pairs at 4.68 Å, none at 6.64 Å and half at 7.41 Å", "energy_meV_per_magnetic_atom": -2.3}, {"order": "parallel spins", "energy_meV_per_magnetic_atom": 0}, {"order": "spins opposed in none of the Co–Co pairs at 4.68 Å, none at 6.64 Å and all at 7.41 Å", "energy_meV_per_magnetic_atom": 5.0}, {"order": "spins opposed in all of the Co–Co pairs at 4.68 Å, all at 6.64 Å and half at 7.41 Å", "energy_meV_per_magnetic_atom": 5.0}]}, "structure": {"cell": {"a": 4.683, "b": 14.07, "c": 6.636}, "sites": [["Sc", "4k", 0, 0, 0.2473], ["Sc", "8n", 0, 0.3356, 0.2448], ["Co", "2b", 0.5, 0, 0], ["Ga", "2c", 0.5, 0, 0.5], ["Ga", "4i", 0, 0.1611, 0], ["Ga", "4j", 0, 0.1684, 0.5]], "relaxed_in": "r²SCAN", "starting_structure": "a calculated one from the Alexandria database"}, "ground_state": {"method": "r²SCAN", "program": "dft", "energy_above_hull_meV_per_atom": 19}, "notes_on_the_results": {"notes": ["By their coarse meshes of k-points, the list's energies can be several meV off.", "The magnetic order is undecided, since the lowest states are too close to rank with confidence. One of them has opposed spins and no net moment, and the values are for another.", "No state is clearly lower than this one, of those found from seven collinear starts. The list's distances and energies, per Co, are from rougher runs with fewer k-points, on the structure relaxed from parallel spins. With the two compared states relaxed and with the full k-points, the best other state lies 0.3 meV per Co lower. That is so slight that parallel spins are shown by convention. The list leaves out further states, from +5.3 up."]}}